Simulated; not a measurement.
{"formula": "K2PbCu(NO2)6", "space_group": "Fmmm", "property": "refractive index and optical absorption", "method": {"name": "r²SCAN by independent particles, moved to HSE06's gap, without excitons, local fields, phonons or spin–orbit coupling", "program": "dft", "known_error": "We have no test on magnets, and in our tests on 54 other crystals with direct gaps over 1.2 eV, it missed the refractive index measured below the gap by 3% on average."}, "notes": ["The onsets share the error of HSE06's gap. In our tests on nine magnetic oxides of copper, HSE06's gap was always wider than the measured one, by 1.4 eV on average.", "Coordinates of k are in the reciprocal axes of the conventional cell.", "The remaining notes are on the crystal's structure and ground state.", "r²SCAN can choose the wrong magnetic order, or give one to a crystal that really has none."], "caution": "Some of these results are doubtful; see the notes after them.", "values": {"refractive_index_at_long_wavelengths": 1.81, "electronic_permittivity": 3.27, "refractive_index_at_589_nm": 1.92, "refractive_index_at_589_nm_by_polarisation": {"along a": 1.98, "along b": 2.0, "along c": 1.77}, "birefringence_at_long_wavelengths": 0.119, "birefringence_at_589_nm": 0.226, "abbe_number": null, "onset_of_direct_absorption_at_1_per_μm_eV": 2.31, "onset_above_band_gap_eV": 0.16, "onset_of_direct_absorption_at_10_per_μm_eV": 3.42, "direct_absorption_at_589_nm_per_μm": 0, "efficiency_of_an_ideal_solar_cell_0.5_μm_thick_by_direct_absorption_percent": 12.3}, "measured": ["Measured on K2PbCu(NO2)6 (Fm-3): refractive index 1.8 (at 589 nm)."], "structure": {"cell": {"a": 10.452, "b": 10.48, "c": 10.989}, "sites": [["K", "8f", 0.25, 0.25, 0.25], ["Pb", "4a", 0, 0, 0], ["Cu", "4b", 0, 0, 0.5], ["N", "8g", 0.3057, 0, 0], ["N", "8h", 0, 0.3055, 0], ["N", "8i", 0, 0, 0.2899], ["O", "16m", 0, 0.1016, 0.2303], ["O", "16n", 0.2451, 0, 0.0971], ["O", "16o", 0.1021, 0.245, 0]], "relaxed_in": "r²SCAN", "starting_structure": "a measured one from the Crystallography Open Database"}, "ground_state": {"method": "r²SCAN", "program": "dft", "energy_above_hull_meV_per_atom": 138, "magnetic_order": "ferromagnetic", "kind_of_order_is_decided_in_this_method": false}, "notes_on_the_results": {"notes": ["Every transition is moved up by 1.80 eV, which makes the least direct gap 2.30 eV, as in HSE06. The band gap in HSE06 is 2.15 eV, and without phonons nothing is absorbed between the two.", "The transition across r²SCAN's least direct gap, at a point near k = (0.54, 0.59, 0), is weak: its Kane energy 2|p|²/m is 0.04 eV, as a mean over polarisations (0.05 along a, 0.08 along b and 0.00 along c). The first transition at that point whose mean Kane energy is 1 eV or more lies 1.26 eV higher.", "Some polarisation reaches 1 per μm at 2.30 eV, but from 2.88 to 3.09 eV none does, and only at 3.23 eV do they all. By axis, it is first reached at 2.30 eV along a, 2.30 eV along b and 3.23 eV along c. In between, the strongest absorption falls back to 0.00 per μm, at 3.00 eV.", "Up to 9 eV, the mean ε₂, smoothed, has 5 peaks, of which the lowest in energy and the most prominent are 0.61 at 2.5 eV, 2.2 at 4.1 eV, 10 at 7.2 eV and 1.7 at 8.5 eV.", "The mean index doesn't rise from 656 nm to 486, where it is 1.88 and 1.86, so it has no Abbe number.", "Sunlight (AM1.5G) offers 11.5 mA/cm² above the band gap of 2.15 eV, of which a film 500 nm thick on a mirror, with no reflection at its front, absorbs 7.3 by direct transitions. With only the radiative loss of a perfect absorber with that gap, a film's efficiency would be 12.3%. That is as uncertain as the absorption near the edge.", "The shift exceeds the gap that it corrects, so the strength of the absorption near the edge is uncertain. Where that absorption is strong, the index is uncertain too, even at long wavelengths. In a magnet one shift for all transitions is crude, and those within an ion's own shell, which colour many such crystals, are missing. Local fields, which are strong in a molecule or a molecular ion, would lower the index most along its bonds, and can halve the birefringence. If p, d or f levels of Pb form a band edge, spin–orbit coupling mixes them, which can brighten a weak or forbidden transition, though not one that parity forbids, and can shrink the spread between polarisations.", "A weaker band lies below the main absorption, and the onset at 1 per μm may be either's.", "The remaining notes are on the crystal's structure and ground state.", "The crystal's relaxation began in space group Fm-3 with 22 atoms in the primitive cell, and didn't keep that symmetry.", "The magnetic order is undecided, since the lowest states are too close to rank with confidence. The spins lie 7.4 Å or more apart and hardly couple, so they would be paramagnetic at all but the lowest temperatures.", "Without a U, the gap in r²SCAN of a compound with moments on an open d shell can be several times too narrow."]}, "run_times": {"this_property": ["HSE06 single point with band energies (22 atoms, 3×3×3 k-mesh, bands at 5 k-points, spin-polarised): 62 s on 16 vCPUs (AMD EPYC).", "r²SCAN single point with independent-particle optics, 2 runs (22 atoms, 5×5×5 k-mesh, spin-polarised): 32 s (1 k-point for the optics, 29 empty bands) and 4.7 min (66 empty bands) on 16 vCPUs (AMD EPYC).", "Together these used 1.7 vCPU-hours."]}}